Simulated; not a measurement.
{"material": "amorphous La₅₀Hf₂₀Y₁₆Ta₁₄ oxide", "nominal_atomic_percent": {"Hf": 7.3, "La": 18.25, "O": 63.5, "Ta": 5.11, "Y": 5.84}, "how_its_cells_were_made": "The learned potential PET-MAD-S 1.6 cooled 6 melts of about 99 atoms (starting temperature 3400 to 4400 K) at 74 to 250 K/ps, with its pressure corrected to DFT's, to 45% of their starting temperature, and then to 300 K in a few ps. VASP, in r²SCAN+rVV10 without spin, then relaxed each glass's atoms and volume at 0 K. Springs kept the hot anions from pairing. So fast a quench leaves more disorder than a real glass has, and the composition may really crystallise or unmix.", "cell": "Number 5 of 6. One cell's values scatter about the glass's.", "atoms_in_the_cell": {"Hf": 7, "La": 17, "O": 61, "Ta": 5, "Y": 6}, "structure": {"method": "A learned potential's quench, last relaxed in r²SCAN+rVV10 by our DFT code.", "cubic_cell_side_angstrom": 11.275, "positions_angstrom": {"Hf": [[0.02, 10.91, 4.88], [2.74, 0.45, 5.99], [6.63, 6.85, 7.27], [5.86, 1.49, 4.61], [4.18, 6.5, 1.24], [7.02, 7.15, 11.02], [9.23, 2.55, 9.48]], "La": [[6.08, 9.59, 2.48], [7.72, 3.52, 6.4], [1.15, 8.04, 6.58], [7.84, 11.24, 7.01], [0.2, 5.76, 3.12], [8.83, 1.22, 2.68], [4.16, 9.48, 10.28], [6.84, 5.76, 3.49], [0.76, 10.94, 8.97], [3.17, 6.55, 8.99], [4.87, 1.29, 8.84], [1.37, 3.43, 8.66], [3.98, 3.8, 6.33], [8.34, 10.41, 10.55], [11.07, 7.55, 10.09], [1.94, 8.79, 2.44], [2.62, 0.64, 1.41]], "O": [[8.17, 6.09, 6.2], [5.05, 4.7, 1.85], [3.92, 5.13, 4.33], [10.64, 9.8, 10.21], [10.34, 7.58, 7.71], [4.13, 2.02, 2.1], [4.09, 10.67, 7.25], [1.26, 3.59, 3.76], [1.75, 8.62, 8.9], [3.65, 4.25, 8.77], [1.24, 10.3, 6.55], [4.93, 8.1, 7.96], [6.5, 10.95, 9.03], [1.07, 4.08, 6.41], [2.43, 5.7, 1.86], [3.01, 7.82, 0.16], [3.8, 1.78, 4.9], [7.97, 8.02, 3.67], [4.04, 10.12, 1.42], [0.18, 7.61, 1.51], [10.21, 4.15, 10.85], [7.25, 6.55, 9.09], [2.82, 0.1, 10.27], [10.75, 6.74, 5.13], [1.78, 2.97, 0.78], [3.03, 6.42, 6.54], [10.81, 9.43, 3.63], [5.51, 7.31, 5.38], [9.92, 3.96, 5.17], [0.07, 1.93, 9.99], [0.06, 0.86, 1.36], [3.5, 8.91, 5.42], [9.24, 0.68, 8.8], [10.46, 3.52, 2.06], [7.88, 1.43, 5.09], [8.33, 10.32, 1.67], [4.16, 7.7, 2.96], [7.14, 8.87, 6.71], [6.08, 3.53, 4.64], [6.47, 0.91, 2.73], [5.87, 1.83, 6.76], [7.46, 3.05, 8.74], [8.85, 7.92, 11.2], [10.6, 1.37, 4.15], [0.94, 5.74, 8.74], [9.75, 10.24, 6.05], [1.83, 7.3, 4.2], [6.33, 9.04, 11.13], [9.16, 5.96, 2.07], [2.88, 1.8, 7.53], [6.28, 7.09, 1.66], [7.43, 4.95, 11.27], [5.83, 5.0, 7.3], [7.79, 3.59, 2.4], [8.79, 2.15, 0.28], [5.02, 6.29, 10.61], [5.4, 2.65, 10.61], [5.78, 10.6, 5.07], [10.04, 3.56, 7.96], [0.82, 1.38, 6.11], [1.92, 11.01, 4.02]], "Ta": [[5.07, 9.3, 6.37], [8.91, 4.39, 1.06], [0.01, 2.53, 0.59], [0.19, 2.92, 5.11], [3.64, 6.92, 4.77]], "Y": [[10.47, 5.49, 6.97], [3.15, 3.83, 2.66], [9.1, 8.19, 5.55], [9.47, 8.44, 2.1], [5.93, 4.47, 9.54], [5.98, 2.75, 1.33]]}}, "density": {"method": "The volume that VASP's r²SCAN+rVV10 gave after the learned potential's quench.", "known_error": "It was 4% from the measured density (root mean square) in 45 oxide glasses and dense films.", "g_per_cm3": 6.98}, "thermal_conductivity": {"method": "Calculated by the harmonic theory of Allen and Feldman, in r²SCAN+rVV10 without spin, by our plane-wave PAW DFT code. That relaxed the cell's atoms again at its volume, to 0.003 eV/Å, and found its force constants by perturbation theory, at 500 eV and Γ. They were interpolated to 4×4×4 wavevectors, with the long-ranged forces of the Born charges. A mode's diffusivity sums its couplings to the others by the heat flux, and we gave that sum's delta function a Gaussian's standard deviation of 0.95 meV, which is four spacings of the lower half of the modes. The modes have Bose–Einstein statistics, and the structure is frozen at every temperature. Anharmonicity, the long free paths of sound waves, any electrons' heat and a film's interfaces are left out.", "known_error": "It usually reads low, and it failed its check on films. For about 55 bulk oxide glasses at room temperature, it gave a median 0.8 of the measured value, and 0.65 to 1.1 for eight in ten. About a quarter of those were measured as diffusivities, which we multiplied by our own heat capacities. For 19 oxide and nitride films the median was 0.8 too, but that range was 0.5 to 1.6, and it predicted the changes between one laboratory's films no better than assuming none. In–Zn and In–Ga–Zn oxides read 0.45 to 0.75, and no oxide of Hf or Zr could be checked. Other temperatures are nearly unchecked, and the cold values can be much lower still, as Si₃N₄'s was at 100 K.", "cautions": ["Some of these results are doubtful; see the notes after them."], "at_300_k_w_per_m_k": 0.779, "along_x_y_and_z_at_300_k_w_per_m_k": [0.781, 0.817, 0.737], "by_temperature_w_per_m_k": {"100 K": 0.428, "150 K": 0.57, "200 K": 0.668, "250 K": 0.734, "300 K": 0.779, "400 K": 0.833, "500 K": 0.862, "600 K": 0.879}, "notes_on_the_results": {"cautions": ["In this cell, some interpolated modes away from Γ are imaginary, and are left out."]}}, "dielectric_response": {"method": "Perturbation theory in r²SCAN+rVV10 by our DFT code, on a shifted 2×2×2 mesh, with the ions' part from the harmonic modes at Γ. One soft mode can dominate that part in a cell.", "known_error": "These weren't themselves checked against measurements. In 356 oxide cells both constants were a median 2% above those of a method in VASP, whose static constant erred by about 25% against measured oxides. That one was 1.6 to 1.8 times too high for five of nine films with much La or Zr, and only 0.4 to 0.6 of the four highest measured constants, those of Nb₂O₅, SrTa₂O₆, LaLuO₃ and a bismuth borate.", "electronic_dielectric_constant": 4.23, "static_dielectric_constant": 25.7, "mean_born_charges_e": {"Hf": 4.83, "La": 4.14, "O": -2.52, "Ta": 5.32, "Y": 3.84}}, "notes_on_the_results": {"remarks": ["1 of the 6 melts showed Bragg peaks at first, and ended amorphous only when cooled again, faster."]}, "run_times": ["r²SCAN+rVV10 relaxation, perturbation theory with a field and Allen–Feldman sums in our DFT code (96 atoms): 643 s on 16 vCPUs (AMD EPYC)."]}